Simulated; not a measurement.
{"formula": "LiTlScBr5", "space_group": "C2/c", "property": "Bader charges", "method": {"name": "r²SCAN+rVV10, with Bader's analysis of the density", "program": "our DFT code", "known_error": "In our tests on over 100 crystals, our DFT code's and VASP's mean charges of an element differed by 0.01 e in the median, and by about 0.3 e at most, in perchlorates, where our DFT code's match a calculation with all the electrons."}, "notes": ["Sites are numbered by element in the order of the structure's list, and are given only where an element's atoms differ by 0.05 e or more.", "A Bader charge is not an oxidation state: in a salt it's usually smaller, and in an alloy it also counts how the atoms share the space.", "Our own script averages the atoms' charges, and gives any maximum of the density on a bond between two like atoms of a non-metal or metalloid to those atoms.", "The values leave out spin–orbit coupling.", "The remaining notes are on the crystal's structure and ground state.", "The gap of a halide in r²SCAN+rVV10 is typically 25 to 35% too narrow, by our tests."], "values": {"mean_charges_e": {"Li": 0.9, "Tl": 0.73, "Sc": 1.93, "Br": -0.71}, "charges_of_unlike_sites_e": {"Br1": -0.67, "Br2": -0.72, "Br3": -0.73}, "mean_basin_volumes_Å3": {"Li": 3.9, "Tl": 32.8, "Sc": 10.4, "Br": 39.0}}, "structure": {"cell": {"a": 8.677, "b": 12.059, "c": 9.827, "beta": 109.5}, "sites": [["Li", "4e", 0, 0.3163, 0.25], ["Tl", "4e", 0, 0.6407, 0.25], ["Sc", "4a", 0, 0, 0], ["Br", "4e", 0, 0.9176, 0.25], ["Br", "8f", 0.1146, 0.1952, 0.1051], ["Br", "8f", 0.1962, 0.43, 0.4537]], "relaxed_in": "r²SCAN+rVV10", "starting_structure": "a calculated one from the Alexandria database"}, "ground_state": {"method": "r²SCAN+rVV10", "program": "our DFT code", "energy_above_hull_meV_per_atom": 43, "magnetic_order": "none"}, "run_times": {"this_property": ["Our DFT code, r²SCAN+rVV10 single point with Bader charges (16 atoms, 96 k-points): 14 s on 16 vCPUs (Intel Xeon)."]}}